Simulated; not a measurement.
{"formula": "FeNbF6", "space_group": "P-1", "property": "lattice thermal conductivity", "of": {"temperature_K": 300}, "method": {"name": "the phonons' Boltzmann equation with three-phonon, four-phonon and isotope scattering but none by spins, and wave-like tunnelling between branches, on forces from r²SCAN+U", "program": "The DFT code, phono3py 4.13 and FourPhonon 1.3, with our own scripts for the force constants", "known_error": "Our test against measurement left out runs that failed such a check."}, "notes": ["Those differ slightly, which adds to the error of any difference between the runs, and can by itself fail a check.", "The forces are those of the ferrimagnetic state that was calculated, at 0 K. Heat that the spins carry is left out, and so is their scattering of phonons. That scattering would lower the lattice's part, above all where the spins are disordered. In our test at 300 K, MnF₂, MnO and MnTe, and NiO and Fe₂O₃ with a U, came out at 0.7 to 1.4 times their measured conductivities, but Cr₂O₃ at 3.4 times.", "An element's sites are numbered in the order in which the structure lists them.", "Wavevectors q are in the reciprocal axes of the conventional cell.", "The remaining notes are on the crystal's structure and ground state.", "r²SCAN+U can choose the wrong magnetic order, or give one to a crystal that really has none."], "caution": "Some of these results are doubtful; see the notes after them.", "values": {"conductivity_W_per_m_K": null}, "structure": {"cell": {"a": 5.175, "b": 5.207, "c": 5.78, "alpha": 90.36, "beta": 119.16, "gamma": 118.04}, "sites": [["Fe", "1a", 0, 0, 0], ["Nb", "1g", 0, 0.5, 0.5], ["F", "2i", 0.1159, 0.2617, 0.7498], ["F", "2i", 0.1182, 0.3742, 0.2622], ["F", "2i", 0.5044, 0.1304, 0.2514]], "relaxed_in": "r²SCAN+U (U = 2.5 eV on Fe)", "starting_structure": "a measured one from the Crystallography Open Database"}, "ground_state": {"method": "r²SCAN+U", "program": "dft", "energy_above_hull_meV_per_atom": 2, "magnetic_order": "ferrimagnetic"}, "notes_on_the_results": {"notes": ["The conductivity isn't settled, since the fitted force constants miss the cubic forces by 28.1%, where the limit is 25%. That is a failure of the fit, which in a magnet or a metal can come of the electrons changing their state as the atoms move.", "The solution itself came to 2.36 W/(m K), as a mean over directions. That and the figures below may be far off, and count as no values. The force constants were fitted to the forces in 178 randomly displaced supercells, with Born charges found by perturbation theory with PBEsol+U, on the crystal as relaxed in that, with a U of 3.5 eV on Fe and 3.5 eV on Nb.", "By direction, the solution came to 2.15 W/(m K) along a, 2.08 along b and 2.39 along c, and its principal values are 2.00, 2.31 and 2.76. The lowest lies 28° from b.", "The heat capacity is 2.49 MJ/(m³ K). In displacements as large as classical thermal motion's, the cubic forces are 23% of the harmonic ones. The strongest bonds set that figure, which says little of a loosely held atom. Over all the modes, most of which carry little heat, the phonons' widths are on average 7.4% of their frequencies. Four-phonon collisions make 17% of the scattering of those that carry the heat.", "Half of the heat is carried by phonons below 60 cm⁻¹, and nine tenths below 275, in a spectrum that reaches 660 and whose widest gap runs from 382 to 428. Half is carried by free paths of over 4.5 nm, in modes that hold 3.5% of the heat capacity. Half is carried by phonons that are faster than 2.7 km/s, and half by those that live longer than 1.6 ps. These medians follow whichever modes still carry the heat, so more scattering can raise them.", "By frequency, in steps of 50 cm⁻¹ from zero, the shares of the heat are 39, 33, 8, 4, 4, 4, 2, 1, 0 and 2%, with 4% above 500. By branch, counted from the lowest at each wavevector, the first 6 carry 27, 26, 17, 2, 2 and 3%, and the other 18 together 23%.", "These are the 8 modes with the largest shares of the heat on this mesh of 1,331 wavevectors, each with its number of equivalent wavevectors, its frequency, speed and lifetime, and their joint share: branch 3 at q = (0, 0, 1/11), ×2, 24 cm⁻¹, 4.3 km/s, 15 ps, 1.4%; branch 2 at q = (0, 1/11, 0), ×2, 20 cm⁻¹, 3.5 km/s, 13 ps, 0.9%; branch 3 at q = (1/11, 0, −1/11), ×2, 23 cm⁻¹, 3.4 km/s, 11 ps, 0.8%; branch 2 at q = (1/11, 0, 0), ×2, 15 cm⁻¹, 2.8 km/s, 18 ps, 0.8%; branch 3 at q = (1/11, −1/11, 0), ×2, 20 cm⁻¹, 3.1 km/s, 12 ps, 0.7%; branch 1 at q = (1/11, 0, −1/11), ×2, 15 cm⁻¹, 3.9 km/s, 7.8 ps, 0.7%; branch 3 at q = (0, 1/11, 0), ×2, 22 cm⁻¹, 3.4 km/s, 10 ps, 0.7%; branch 1 at q = (1/11, 0, 0), ×2, 2 cm⁻¹, 3.6 km/s, 9.0 ps, 0.6%. The modes nearest Γ also stand for the longer waves that the mesh misses, so their shares, and those of the lowest frequencies, depend on the mesh. The four-phonon rates are sampled at random, so the lifetime and share of a mode that is scattered mostly that way can be far off.", "It would be 18% higher without four-phonon scattering, the same with one isotope of each element, and 2% lower by relaxation times, which treat every collision as resisting the flow. Tunnelling between modes gives 23% of it, or 0.55 W/(m K), which is left out of the shares of the heat above. Our own correction for the longest sound waves, which phono3py's mesh samples poorly, gives 5% of the conductivity. In grains of 100 nm, whose walls scatter every phonon, it is 2.21 W/(m K), or 94% as much. Of the heat in those grains, tunnelling aside, half is carried below 63 cm⁻¹ and nine tenths below 287, and the lowest three branches carry 68%. With the bulk crystal's tunnelling, the conductivity within such a grain is 2.02 W/(m K) along a, 1.96 along b and 2.22 along c. Tunnelling isn't calculated again for the mean values without four-phonon scattering, with one isotope of each element and in grains, but is held at 0.55 W/(m K).", "By the fitted force constants, the lowest optical mode at Γ is 93 cm⁻¹, with 100% of its kinetic energy on F (57% on F1 and 35% on F2); and the lowest mode of the waves that double the cell, at q = (1/2, 1/2, 1/2), is 44 cm⁻¹, with 39% of its kinetic energy on Nb, 34% on F (18% on F3 and 15% on F1) and 27% on Fe.", "At 300 K its phonons are strongly damped. Heat then also shifts their frequencies, which is left out, and can change the value by a third or more.", "A separate calculation of its harmonic spectrum, by frozen waves, found no imaginary mode at its own wavevectors.", "The remaining notes are on the crystal's structure and ground state.", "The crystal has moments on Nb, which has no U, and in our tests on such compounds the gap in r²SCAN+U was typically a third of HSE06's."]}, "run_times": {"this_property": ["Drawing of randomly displaced supercells: 1 s on 4 vCPUs (Intel Xeon).", "r²SCAN+U single point, 176 runs (spin-polarised): from 14 s (24 atoms, 18 k-points) to 2.3 min (40 atoms, 12 k-points) on 16 vCPUs, summing to 2.2 h.", "r²SCAN+U single point, 6 runs (spin-polarised): from 5.7 min (32 atoms, 16 k-points) to 16 min (40 atoms, 12 k-points) on 16 vCPUs (AMD EPYC), summing to 56 min.", "PBEsol+U single point, 4 runs (8 atoms, spin-polarised): from 5 s (48 k-points, light settings) to 18 s (100 k-points) on 4 vCPUs, summing to 46 s.", "PBEsol+U single point (8 atoms, 7×7×7 k-mesh, spin-polarised): 12 s on 16 vCPUs (AMD EPYC).", "PBEsol+U search for the lowest filling of the orbitals, 2 runs (8 atoms, 3×3×3 k-mesh, spin-polarised, light settings): 8 to 30 s each on 4 vCPUs.", "PBEsol+U relaxation (8 atoms, 100 k-points, spin-polarised, 11 steps): 15 s on 16 vCPUs (AMD EPYC).", "PBEsol+U single point with band energies, 2 runs (8 atoms, 7×7×7 k-mesh, spin-polarised): 13 s (bands at 51 k-points) and 20 s (bands at 261 k-points) on 16 vCPUs (AMD EPYC).", "PBEsol+U DFPT permittivity and Born charges with their ground state (8 atoms, 5×5×5 k-mesh, 6×6×6 k-mesh for the field's response in a reduced basis, 640-point k-mesh for the sum of the electric susceptibility, spin-polarised): 1.9 min on 16 vCPUs (AMD EPYC).", "phono3py and FourPhonon, phonon Boltzmann transport with three-phonon scattering and randomly sampled four-phonon processes, after a fit of force constants to given forces (8 atoms, 1,331 three-phonon q-points): 7.8 min on 16 vCPUs (Intel Xeon).", "Together these used 53 vCPU-hours."]}}